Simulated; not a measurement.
{"material": "amorphous Si₅₆H₃₄C₁₀ at 2.097 g/cm³", "nominal_atomic_percent": {"C": 10.0, "H": 34.0, "Si": 56.0}, "how_its_cells_were_made": "Learned potentials (NEPs) cooled 6 melts of about 130 atoms (starting temperature 2800 to 3200 K) at 6.1 to 28 K/ps, at the stated density. Of several coolings of each, the amorphous one of lowest energy was annealed by the learned potential PET-MAD. The amorphous ones were 6 from NEP89. VASP, in r²SCAN+rVV10 without spin, then relaxed each glass's atoms at 0 K. Springs hindered gas molecules from forming while it was hot. The density is an input. So fast a quench leaves far more dangling bonds than a real film has, and the composition may really crystallise or unmix.", "caution": "Some of these results are doubtful; see the notes after them.", "remarks": ["Some of these results are doubtful; see the notes after them."], "cell": "Number 4 of 6. One cell's values scatter about the glass's.", "atoms_in_the_cell": {"C": 13, "H": 44, "Si": 72}, "structure": {"method": "A learned potential's quench, last relaxed in r²SCAN+rVV10 by our DFT code.", "cubic_cell_side_angstrom": 12.074, "positions_angstrom": {"C": [[4.69, 3.63, 3.31], [11.96, 0.18, 5.78], [1.36, 2.08, 2.8], [9.92, 5.2, 2.7], [6.51, 3.56, 5.16], [6.07, 3.17, 3.75], [0.56, 3.66, 6.67], [2.43, 5.47, 4.79], [11.11, 4.64, 3.48], [9.14, 6.34, 5.89], [3.82, 5.57, 5.46], [9.1, 7.49, 4.88], [2.68, 10.37, 9.55]], "H": [[11.98, 4.53, 6.6], [1.55, 3.98, 6.99], [6.82, 3.53, 3.04], [11.28, 5.15, 4.42], [8.14, 5.92, 6.06], [3.91, 4.78, 6.22], [11.38, 12.0, 4.89], [1.7, 2.93, 3.39], [10.41, 8.82, 7.43], [9.98, 6.29, 2.64], [1.67, 5.95, 5.41], [9.13, 3.3, 4.43], [5.75, 5.07, 7.31], [11.6, 4.72, 8.88], [8.97, 4.96, 3.18], [4.34, 3.07, 2.45], [0.62, 3.18, 5.7], [2.13, 4.42, 4.75], [2.19, 1.71, 2.2], [4.71, 4.68, 3.0], [10.02, 4.34, 7.57], [3.96, 3.5, 4.1], [6.56, 4.64, 5.26], [9.51, 6.66, 6.87], [8.72, 7.1, 3.93], [4.62, 5.39, 4.75], [0.15, 2.96, 7.4], [10.59, 9.67, 4.12], [2.52, 3.43, 1.06], [10.99, 3.58, 3.69], [1.0, 1.3, 3.45], [5.8, 3.19, 5.91], [10.94, 1.42, 3.58], [11.28, 0.56, 6.54], [0.56, 2.41, 2.13], [12.04, 4.73, 2.9], [0.59, 0.98, 5.52], [3.2, 1.65, 4.48], [2.67, 1.84, 6.41], [6.1, 2.08, 3.67], [9.77, 5.52, 5.55], [7.24, 4.36, 1.58], [8.54, 9.07, 2.57], [10.18, 10.77, 6.35]], "Si": [[1.12, 0.36, 11.71], [4.82, 0.42, 1.98], [10.82, 8.26, 4.59], [10.61, 2.93, 10.69], [1.91, 11.53, 8.25], [6.59, 4.3, 0.24], [1.98, 4.81, 1.03], [0.06, 0.39, 9.41], [8.28, 11.52, 11.81], [7.04, 7.18, 9.12], [0.88, 2.39, 10.67], [5.62, 2.1, 0.45], [9.92, 2.24, 0.71], [5.68, 10.07, 8.08], [5.74, 11.97, 5.29], [11.84, 7.33, 0.76], [11.86, 8.71, 6.68], [7.91, 0.57, 5.0], [7.75, 8.28, 1.56], [3.05, 9.12, 1.32], [4.21, 7.21, 6.29], [6.66, 9.88, 0.12], [8.21, 2.8, 5.48], [7.83, 8.81, 5.43], [4.55, 1.48, 10.55], [4.1, 7.64, 2.72], [8.7, 10.82, 6.24], [3.09, 7.14, 8.31], [9.29, 6.82, 10.07], [6.42, 1.41, 9.15], [2.27, 6.21, 3.03], [6.26, 6.72, 2.53], [5.95, 5.14, 8.78], [5.99, 9.8, 4.4], [11.98, 5.16, 12.0], [10.54, 0.69, 2.35], [5.24, 0.26, 7.49], [3.7, 5.16, 9.5], [2.96, 2.89, 9.51], [3.16, 1.32, 7.72], [11.55, 5.94, 9.73], [3.91, 8.85, 4.69], [9.97, 4.52, 0.95], [9.64, 7.97, 0.1], [7.5, 3.48, 9.16], [9.14, 3.15, 7.56], [9.76, 9.0, 8.97], [1.84, 7.94, 11.82], [6.31, 8.04, 7.03], [5.42, 6.35, 0.34], [0.8, 7.54, 8.49], [10.07, 1.49, 8.94], [10.23, 10.26, 0.04], [5.74, 8.13, 10.85], [3.82, 0.38, 4.09], [1.22, 9.25, 10.04], [7.98, 10.42, 8.41], [4.43, 10.75, 0.52], [11.29, 10.38, 10.08], [8.33, 0.13, 2.78], [3.2, 11.61, 10.89], [0.4, 7.73, 2.97], [8.29, 0.19, 9.66], [0.92, 10.78, 6.32], [11.96, 11.25, 1.33], [3.25, 6.02, 11.64], [1.29, 9.88, 2.62], [6.5, 10.85, 2.39], [7.79, 1.38, 0.89], [2.4, 10.6, 4.53], [4.06, 9.05, 9.38], [8.63, 4.53, 11.02]]}}, "density": {"method": "It's an input.", "g_per_cm3": 2.1}, "pressure": {"method": "The static pressure at that density, in r²SCAN+rVV10 by our DFT code.", "known_error": "It was within 1.5 GPa of VASP's in 19 films. It depends on the quench, and isn't a prediction of a deposited film's stress.", "gpa": 2.7}, "thermal_conductivity": {"method": "Calculated by the harmonic theory of Allen and Feldman, in r²SCAN+rVV10 without spin, by our plane-wave PAW DFT code. That relaxed the cell's atoms again at its volume, to 0.003 eV/Å, and found its force constants by perturbation theory, at 500 eV and the k-point (¼, ¼, ¼). They were interpolated to 4×4×4 wavevectors. The long-ranged forces of the Born charges are left out in this cell, where the filled and empty levels at that k-point, which may be a defect's, lie within 0.5 eV, and the levels there are smeared by 0.05 eV. A mode's diffusivity sums its couplings to the others by the heat flux, and we gave that sum's delta function a Gaussian's standard deviation of 1.1 meV, which is four spacings of the lower half of the modes. The modes have Bose–Einstein statistics, and the structure is frozen at every temperature. Anharmonicity, the long free paths of sound waves, any electrons' heat and a film's interfaces are left out.", "known_error": "It failed its check, and can read far too low. For 17 films of silicon nitride, silicon and carbon at room temperature, it gave a median 0.7 of the measured value, and 0.4 to 1.0 for eight in ten. It told them apart no better than one constant does. Hydrogenated silicon came out at a third of the measured value, and a bulk diamond-like carbon at under a tenth. Three carbon films read 0.8 to 1.5 at room temperature, and 0.4 to 0.9 at 100 K.", "cautions": ["Some of these results are doubtful; see the notes after them."], "at_300_k_w_per_m_k": 0.61, "along_x_y_and_z_at_300_k_w_per_m_k": [0.708, 0.555, 0.566], "by_temperature_w_per_m_k": {"100 K": 0.377, "150 K": 0.486, "200 K": 0.549, "250 K": 0.586, "300 K": 0.61, "400 K": 0.636, "500 K": 0.65, "600 K": 0.657}, "notes_on_the_results": {"cautions": ["In this cell, halving or doubling the Gaussian changes the value at 100 K by 13%."]}}, "notes_on_the_results": {"caution": ["Some or all of this glass's cells have partly unmixed, into domains about as wide as a cell. So the values can depend on the cell's size, and needn't be a uniform glass's."], "remarks": ["The cells together hold free molecules, which a real film might lose: 2 C2H6, 2 C3H8, 6 CH4."]}, "run_times": ["r²SCAN+rVV10 relaxation, perturbation theory and Allen–Feldman sums in our DFT code (129 atoms): 1,444 s on 16 vCPUs (AMD EPYC)."]}